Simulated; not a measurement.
{"material": "amorphous Ta₅₁Al₄₉ oxide", "nominal_atomic_percent": {"Al": 16.28, "O": 66.78, "Ta": 16.94}, "how_its_cells_were_made": "The learned potential PET-MAD-S 1.6 cooled 6 melts of about 102 atoms (starting temperature 3900 to 4300 K) at 85 to 94 K/ps, with its pressure corrected to DFT's, to 45% of their starting temperature, and then to 300 K in a few ps. VASP, in r²SCAN+rVV10 without spin, then relaxed each glass's atoms and volume at 0 K. Springs kept the hot anions from pairing. So fast a quench leaves more disorder than a real glass has, and the composition may really crystallise or unmix.", "cell": "Number 4 of 6. One cell's values scatter about the glass's.", "atoms_in_the_cell": {"Al": 17, "O": 68, "Ta": 17}, "structure": {"method": "A learned potential's quench, last relaxed in r²SCAN+rVV10 by our DFT code.", "cubic_cell_side_angstrom": 10.74, "positions_angstrom": {"Al": [[1.61, 3.89, 2.16], [3.48, 2.86, 6.97], [6.16, 3.25, 1.35], [10.09, 0.77, 7.31], [3.96, 10.45, 3.08], [3.21, 9.6, 7.33], [2.15, 1.11, 8.78], [8.68, 8.85, 7.05], [4.13, 10.15, 0.01], [2.8, 4.51, 5.09], [4.11, 4.71, 0.42], [3.05, 2.04, 0.84], [10.34, 3.0, 9.2], [7.72, 0.94, 0.1], [9.15, 3.38, 1.46], [9.1, 9.35, 9.66], [6.76, 10.41, 4.88]], "O": [[6.95, 3.49, 5.81], [3.83, 6.16, 1.45], [9.19, 1.84, 6.23], [5.89, 3.0, 3.06], [6.72, 7.26, 1.82], [3.85, 5.26, 9.51], [9.26, 10.2, 8.02], [4.97, 9.75, 7.45], [5.03, 6.54, 4.11], [9.0, 5.48, 7.3], [1.79, 1.16, 10.55], [5.38, 9.09, 10.1], [2.44, 3.91, 0.61], [3.26, 4.73, 6.87], [6.44, 8.98, 3.69], [5.91, 7.28, 6.68], [7.66, 9.07, 5.69], [10.61, 8.32, 9.48], [0.59, 10.02, 1.69], [1.9, 9.98, 8.53], [8.25, 8.41, 0.24], [4.24, 3.11, 5.25], [0.31, 4.51, 8.7], [6.33, 0.83, 6.27], [0.26, 1.67, 4.22], [2.78, 8.97, 0.23], [6.79, 10.66, 1.22], [1.63, 2.06, 2.07], [6.0, 4.89, 0.7], [1.4, 6.41, 9.73], [5.04, 2.58, 7.79], [0.37, 1.62, 8.43], [9.63, 1.69, 2.24], [3.88, 8.7, 2.93], [8.74, 3.0, 8.48], [8.94, 6.23, 9.78], [8.99, 9.55, 2.76], [6.92, 0.8, 9.29], [1.92, 2.99, 5.76], [0.52, 0.05, 6.25], [3.5, 7.97, 8.45], [7.61, 8.54, 8.45], [9.65, 3.93, 5.16], [9.35, 0.17, 10.64], [2.38, 8.76, 6.07], [2.69, 4.56, 3.34], [4.61, 2.88, 0.63], [1.53, 7.42, 2.55], [2.53, 6.38, 4.93], [5.22, 0.46, 4.11], [8.53, 5.06, 1.25], [10.72, 6.13, 4.69], [10.07, 7.75, 6.97], [3.98, 0.6, 9.4], [7.64, 2.56, 0.74], [0.19, 8.78, 4.58], [2.59, 0.17, 4.03], [1.33, 6.37, 7.35], [6.25, 6.53, 9.53], [9.58, 7.05, 2.49], [7.86, 6.18, 4.5], [10.68, 4.33, 2.41], [8.42, 3.64, 3.18], [7.7, 1.04, 4.18], [10.29, 2.79, 0.17], [3.88, 0.43, 1.45], [3.01, 0.91, 6.96], [2.54, 2.96, 8.55]], "Ta": [[0.01, 8.52, 2.79], [10.27, 6.41, 8.55], [3.37, 6.9, 3.03], [0.25, 1.02, 1.06], [5.54, 0.84, 8.08], [5.74, 8.02, 8.57], [9.46, 5.43, 3.54], [1.68, 1.1, 5.31], [1.11, 7.42, 5.75], [7.4, 6.26, 0.37], [6.48, 7.36, 4.89], [5.82, 2.29, 4.73], [1.94, 8.28, 9.54], [2.35, 4.92, 8.55], [7.46, 9.07, 1.9], [9.22, 2.18, 4.2], [8.55, 3.75, 6.76]]}}, "density": {"method": "The volume that VASP's r²SCAN+rVV10 gave after the learned potential's quench.", "known_error": "It was 4% from the measured density (root mean square) in 45 oxide glasses and dense films.", "g_per_cm3": 6.2}, "thermal_conductivity": {"method": "Calculated by the harmonic theory of Allen and Feldman, in r²SCAN+rVV10 without spin, by our plane-wave PAW DFT code. That relaxed the cell's atoms again at its volume, to 0.003 eV/Å, and found its force constants by perturbation theory, at 500 eV and Γ. They were interpolated to 4×4×4 wavevectors, with the long-ranged forces of the Born charges. A mode's diffusivity sums its couplings to the others by the heat flux, and we gave that sum's delta function a Gaussian's standard deviation of 1.3 meV, which is four spacings of the lower half of the modes. The modes have Bose–Einstein statistics, and the structure is frozen at every temperature. Anharmonicity, the long free paths of sound waves, any electrons' heat and a film's interfaces are left out.", "known_error": "It usually reads low, and it failed its check on films. For about 55 bulk oxide glasses at room temperature, it gave a median 0.8 of the measured value, and 0.65 to 1.1 for eight in ten. About a quarter of those were measured as diffusivities, which we multiplied by our own heat capacities. For 19 oxide and nitride films the median was 0.8 too, but that range was 0.5 to 1.6, and it predicted the changes between one laboratory's films no better than assuming none. In–Zn and In–Ga–Zn oxides read 0.45 to 0.75, and no oxide of Hf or Zr could be checked. Other temperatures are nearly unchecked, and the cold values can be much lower still, as Si₃N₄'s was at 100 K.", "at_300_k_w_per_m_k": 0.768, "along_x_y_and_z_at_300_k_w_per_m_k": [0.795, 0.752, 0.758], "by_temperature_w_per_m_k": {"100 K": 0.34, "150 K": 0.494, "200 K": 0.612, "250 K": 0.701, "300 K": 0.768, "400 K": 0.858, "500 K": 0.911, "600 K": 0.945}}, "dielectric_response": {"method": "Perturbation theory in r²SCAN+rVV10 by our DFT code, on a shifted 2×2×2 mesh, with the ions' part from the harmonic modes at Γ. One soft mode can dominate that part in a cell.", "known_error": "These weren't themselves checked against measurements. In 356 oxide cells both constants were a median 2% above those of a method in VASP, whose static constant erred by about 25% against measured oxides. That one was 1.6 to 1.8 times too high for five of nine films with much La or Zr, and only 0.4 to 0.6 of the four highest measured constants, those of Nb₂O₅, SrTa₂O₆, LaLuO₃ and a bismuth borate.", "electronic_dielectric_constant": 3.73, "static_dielectric_constant": 13.1, "mean_born_charges_e": {"Al": 3.13, "O": -2.18, "Ta": 5.58}}, "run_times": ["r²SCAN+rVV10 relaxation, perturbation theory with a field and Allen–Feldman sums in our DFT code (102 atoms): 512 s on 16 vCPUs (AMD EPYC)."]}